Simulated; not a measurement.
{"formula": "AcUPu2O8", "space_group": "Pmmm", "property": "band gap", "method": {"name": "HSE06, without phonons or spin–orbit coupling", "program": "dft", "known_error": "We have no test on such magnets, and in our tests on four magnetic dioxides of actinides HSE06 missed the measured gap by 0.3 eV on average."}, "notes": ["The least direct gap is taken within one spin.", "HSE06 with spin–orbit coupling isn't set up here for magnets.", "Spin–orbit coupling, which is left out, splits a partly filled f shell, and may change this gap markedly.", "Coordinates of k are in the reciprocal axes of the conventional cell.", "The remaining notes are on the crystal's structure and ground state.", "A partly filled 5f shell has several states in r²SCAN, and a calculation can end in one that is up to 0.1 eV per atom above the lowest, with another gap and another ranking of the magnetic orders.", "The ground state's moments on uranium and plutonium are the spins alone, without the orbital moments that spin–orbit coupling brings. The real moments on uranium and plutonium, and their order, may be quite different, or they may vanish.", "r²SCAN can give a metal moments that are too large, or that the real one lacks, and can choose the wrong order."], "caution": "The crystal's structure or ground state is in some doubt; see the notes after the results.", "values": {"band_gap_eV": 1.31, "gap_type": "indirect", "valence_top_at": "zone-boundary point k = (0, 0.5, 0.5)", "conduction_bottom_at": "zone-boundary point k = (0, 0, 0.5)", "least_direct_gap_eV": 1.45, "least_direct_gap_at": "zone-boundary point k = (0, 0, 0.5)", "band_gap_with_spin_orbit_eV": null}, "structure": {"cell": {"a": 4.009, "b": 5.487, "c": 7.613}, "sites": [["Ac", "1a", 0, 0, 0], ["U", "1c", 0, 0, 0.5], ["Pu", "2t", 0.5, 0.5, 0.2551], ["O", "2o", 0.5, 0.274, 0], ["O", "2p", 0.5, 0.238, 0.5], ["O", "4u", 0, 0.2524, 0.28]], "relaxed_in": "r²SCAN", "starting_structure": "a calculated one from the Alexandria database"}, "ground_state": {"method": "r²SCAN", "program": "dft", "energy_above_hull_meV_per_atom": 59, "band_gap_eV": 0.0, "band_gap_with_spin_orbit_eV": 0.0, "magnetic_order": "ferromagnetic", "kind_of_order_is_decided_in_this_method": false}, "notes_on_the_results": {"notes": ["Both edges belong to the majority spin.", "The structure was relaxed as a metal's, since r²SCAN leaves it no gap.", "The remaining notes are on the crystal's structure and ground state.", "The magnetic order is undecided, since an order that lay near or below parallel spins in rougher runs has no final run on this structure.", "A distortion to a lower symmetry strains the crystal by up to 0.4% and shifts atoms by up to 0.02 Å, which is averaged out in the structure that is given.", "The ground state's Fermi level lies about 0.7 eV above a gap of about 0.3 eV, with 1 electron between them for every 12 atoms. r²SCAN puts the filled 5f levels of uranium and plutonium too high and the empty ones too low, which can close a gap, and then makes its magnetic order unreliable. Such salts are usually insulators, so the real crystal may well have a gap."]}, "run_times": {"this_property": ["HSE06 single point with band energies, 2 runs (12 atoms, 96 k-points, bands at 10 k-points, spin-polarised): 11 to 16 min each on 32 vCPUs.", "PBEsol+U single point, 2 runs (12 atoms, 18 k-points, spin-polarised): 24 s to 2.4 min each on 4 vCPUs (Intel Xeon).", "PBEsol+U search for the lowest filling of the orbitals (12 atoms, 18 k-points, spin-polarised, light settings): 3.5 min on 4 vCPUs (Intel Xeon).", "Together these used 15 vCPU-hours."]}}